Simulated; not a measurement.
{"formula": "YRh2", "space_group": "Fd-3m", "property": "relaxed structure and ground state", "method": {"name": "optB86b-vdW", "program": "VASP 6.6.1", "in_general": "The crystal is relaxed with density functional theory in VASP, a plane-wave PAW code, using optB86b-vdW, a nonlocal van der Waals functional, with spin. DFT starts from a learned potential's guess (PET-MAD or PET-OMat) where that lies near the starting structure, and from the starting structure too where the guess goes far. A few collinear magnetic orders are tried wherever a moment survives, and the relaxation keeps the starting symmetry unless such an order lowers it. All this is at 0 K, for perfectly ordered crystals, without zero-point energy, spin–orbit coupling or a Hubbard U. VASP gives the energies, forces and stresses, and our own optimiser moves the atoms and the cell, with the stress corrected for the finite cutoff."}, "values": {"volume_Å3_per_atom": 17.49, "density_g_per_cm3": 9.33, "formation_energy_eV_per_atom": -0.752, "band_gap_eV": 0.0, "magnetic_order": "none"}, "structure": {"origin_choice": 2, "cell": {"a": 7.488}, "sites": [["Y", "8a", 0.125, 0.125, 0.125], ["Rh", "16d", 0.5, 0.5, 0.5]], "relaxed_in": "optB86b-vdW", "starting_structure": "a measured one from the Crystallography Open Database", "before_relaxation": {"space_group": "Fd-3m", "origin_choice": 2, "cell": {"a": 7.488}, "sites": [["Y", "8a", 0.125, 0.125, 0.125], ["Rh", "16d", 0.5, 0.5, 0.5]]}}, "measured": ["Measured at an unlisted temperature: a = 7.488 Å (Transactions of the American Society for Metals 53, 479, 1961; COD 1537870). The relaxed volume is the same."], "notes_on_the_results": {"notes": ["Relaxed YRh₂: space group Fd-3m, 6 atoms in the primitive cell, 17.49 Å³ per atom, 9.33 g/cm³", "Neighbours: Y has 12 Rh at 3.10 Å and 4 Y at 3.24 Å. Rh has 6 Rh at 2.65 Å and 6 Y at 3.10 Å [icosahedron].", "Formation energy: −0.752 eV per atom, from hcp Y (space group P6_3/mmc) and fcc Rh (space group Fm-3m).", "Magnetism: no moments. No lower state came from starting with parallel spins.", "Band gap (optB86b-vdW): none, so it is a metal. The density of states at the Fermi level, averaged over about 0.1 eV, is 0.50 per eV per atom."]}, "run_times": {"this_calculation": ["VASP, optB86b-vdW single point, 4 runs (6 atoms): from 48 s (6×6×6 k-mesh, light settings) to 81 s (4×4×4 k-mesh, spin-polarised, light settings) on 16 vCPUs (Intel Xeon), summing to 4.4 min.", "The learned potential PET-OMat, finite-difference Hessian to precondition DFT's relaxation (6 atoms): 10 s on 4 vCPUs (AMD EPYC).", "VASP, optB86b-vdW relaxation (6 atoms, 6×6×6 k-mesh, 3 steps): 3.5 min on 16 vCPUs (Intel Xeon).", "VASP, optB86b-vdW single point with band energies (6 atoms, 432 k-points, bands at 45 k-points): 98 s on 16 vCPUs (AMD EPYC).", "Together these used 2.5 vCPU-hours."]}}